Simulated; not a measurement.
{"formula": "MgGa2Te3Se", "space_group": "P1", "property": "band gap", "method": {"name": "HSE06, without phonons or spin–orbit coupling, but for the values that name the coupling", "program": "dft", "known_error": "In our tests on 150 semiconductors to which it gave 1 to 4 eV, HSE06 missed the measured gap by 0.3 eV on average, and was up to about 1 eV too narrow in ionic ones."}, "notes": ["The change that spin–orbit coupling makes to the gap is from HSE06 made self-consistent with it.", "In our tests on 16 gaps under 4 eV, HSE06 with the coupling was 0.2 eV narrower than measured on average, and it can be 1 eV narrower in an ionic crystal.", "Coordinates of k are in the reciprocal axes of the conventional cell."], "values": {"band_gap_eV": 2.37, "gap_type": "indirect", "valence_top_at": "Γ", "conduction_bottom_at": "zone-boundary point k = (0, 0, 0.5)", "least_direct_gap_eV": 2.44, "least_direct_gap_at": "Γ", "band_gap_with_spin_orbit_eV": 2.12, "least_direct_gap_with_spin_orbit_eV": 2.18}, "structure": {"cell": {"a": 6.035, "b": 6.106, "c": 7.112, "alpha": 115.06, "beta": 113.86, "gamma": 91.01}, "sites": [["Mg", "1a", 0, 0, 0], ["Ga", "1a", 0.5273, 0.5286, 0.0087], ["Ga", "1a", 0.7612, 0.2862, 0.5197], ["Te", "1a", 0.1496, 0.1425, 0.7354], ["Te", "1a", 0.4024, 0.8855, 0.2875], ["Te", "1a", 0.9106, 0.4336, 0.2848], ["Se", "1a", 0.621, 0.6266, 0.7463]], "relaxed_in": "r²SCAN+rVV10", "starting_structure": "a calculated one from the Open Quantum Materials Database"}, "ground_state": {"method": "r²SCAN+rVV10", "program": "dft", "energy_above_hull_meV_per_atom": 43, "band_gap_eV": 1.92, "band_gap_with_spin_orbit_eV": 1.7, "magnetic_order": "none"}, "run_times": {"this_property": ["HSE06 single point with band energies, 2 runs (7 atoms): 30 s (3×3×3 k-mesh, bands at 3 k-points) and 31 s (48 k-points, bands at 6 k-points) on 16 vCPUs (AMD EPYC).", "HSE06+SOC single point with band energies (7 atoms, 3×3×3 k-mesh, bands at 3 k-points): 3.0 min on 16 vCPUs (AMD EPYC).", "Together these used 63 vCPU-minutes."]}}